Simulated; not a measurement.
{"formula": "Y2AgAl3", "space_group": "Fmmm", "property": "orbital make-up of the electronic states", "method": {"name": "r²SCAN, with Löwdin's projections of the states", "program": "our DFT code", "known_error": "In our tests on 61 crystals, our DFT code and VASP agreed within 0.05 eV on a centre and 1 point on a share nine times in ten, but another choice of orbitals often changes a share by 10 to 60% of itself, and typically moves a centre by 0.1 eV, or by 0.3 for an early metal's d and 0.7 for a metal's p."}, "notes": ["Our DFT code projects the states on free atoms' orbitals, made orthogonal by Löwdin's method, and our own script averages over energy, so counts and shares are approximate.", "A shell's centre is the mean energy of the middle 80% of its filled states, over all its element's atoms, and its marks are the means around their 10% and 90% points. Its count includes its share of the bonds, so a formally empty shell has one too.", "Energies are from the Fermi level, and states are counted down to −12 eV, or −17 for Y 4d and Al 3p. A shell may have gaps between its marks, so its centre is a mean and needn't be a level. Weight in a distant band can pull a mark far out, and the centre too.", "Densities of states are of both spins, and are converged to about 5%, except beside narrow peaks and in dips. Those at the Fermi level are averaged over about 0.1 eV, so beside a steep edge they take in its tail.", "The rest of the states lies in shells that aren't named, such as most elements' outer s, or in no orbital, as between the atoms. Most metals' empty p shells aren't projected on, so their neighbours' counts and shares take in part of that weight.", "The d shell of Y is wide enough to take in part of the neighbours' states, so its weight in the filled states and at the Fermi level can be too high."], "caution": "The crystal's structure or ground state is in some doubt; see the notes after the results.", "values": {"filled_shells": {"Y 4d": {"electrons_per_atom": 2.2, "centre_eV": -1.98, "lower_mark_eV": -5.6, "upper_mark_eV": -0.2}, "Ag 4d": {"electrons_per_atom": 9.7, "centre_eV": -5.36, "lower_mark_eV": -6.0, "upper_mark_eV": -4.6}, "Al 3p": {"electrons_per_atom": 2.4, "centre_eV": -2.41, "lower_mark_eV": -5.8, "upper_mark_eV": -0.6}}, "states_at_the_fermi_level_per_eV_per_atom": 0.57, "mean_states_per_eV_per_atom_in_ranges_from_the_fermi_level": {"−1.5 to 0 eV": 0.6, "−0.3 to 0 eV": 0.55, "0 to 0.3 eV": 0.52, "0 to 1.5 eV": 0.4}, "shares_at_the_fermi_level_percent": {"Y 4d": 61, "Al 3p": 28, "Ag 4d": 3, "the rest": 8}, "states_at_the_fermi_level_per_eV_per_atom_of_its_element": {"Y 4d": 1.05, "Ag 4d": 0.098, "Al 3p": 0.32}}, "structure": {"cell": {"a": 7.22, "b": 9.078, "c": 15.769}, "sites": [["Y", "8f", 0.25, 0.25, 0.25], ["Y", "8g", 0.2475, 0, 0], ["Ag", "8i", 0, 0, 0.168], ["Al", "8i", 0, 0, 0.3343], ["Al", "16m", 0, 0.2497, 0.0833]], "relaxed_in": "r²SCAN", "starting_structure": "a calculated one from the Alexandria database"}, "ground_state": {"method": "r²SCAN", "program": "our DFT code", "energy_above_hull_meV_per_atom": 30, "magnetic_order": "none"}, "notes_on_the_results": {"notes": ["Within 1.5 eV of the Fermi level the density of states, per eV and atom and averaged over about 0.1 eV, is highest (0.77) at −1.15 eV. It stays above half of that from −2.28 to +0.62 eV, which reaches beyond those 1.5 eV. Within 1.5 eV of the Fermi level it is lowest (0.31) at +0.85 eV.", "The remaining notes are on the crystal's structure and ground state.", "Another structure of this formula, one from Alexandria in space group Cm, lies 9 meV per atom below the crystal."]}, "run_times": {"this_property": ["Our DFT code, r²SCAN single point with density of states (12 atoms, 7×7×7 k-mesh, 13×13×13 k-mesh for the density of states): 26 s on 16 vCPUs (AMD EPYC)."]}}